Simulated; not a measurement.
{"material": "amorphous SiO₂/largely crystalline HfO₂ with an oxide layer of 75% P and 25% La", "family": "dipole layers between amorphous silica and largely crystalline hafnia", "design": {"dopant": "La", "codopant": "P", "share": 75}, "added_cations_1e14_per_cm2": {"La": 1.81, "P": 5.44}, "method": "Learned potentials made this structure. NEP89 quenched the two films, and PET-MAD relaxed them, and then, with every mass set to 25 u, melted the middle of the stack at 5000 K, held it at 3200 K for 4.5 ps, cooled it to 1400 K in 9 ps and then to 100 K, and relaxed it. r²SCAN at 500 eV (PAW, Γ point, dipole correction) then relaxed it for up to 12 steps, towards 0.12 eV/Å. Atoms tagged 0 stayed where the potentials put them, and those tagged 2 moved as one body. The undoped stacks' and crystalline oxides' values were calculated beforehand in the DFT code, with the same PAW files. A threshold shift is the vacuum step of a blank, which is the same stack with a layer of HfO₂, less this stack's. In trials with P alone, no chain of bonds joined the silica to the hafnia in 3 of 16 cells. The shift of such a cell is that of two separate faces with the oxide between them, and not of a bonded gate stack.", "check_against_measurements": "This method missed its check: for six elements, differences between mean shifts were 0.32 V off, where 0.25 was allowed and predicting no change gives 0.44. That supports a large change's direction, and not its size. The other quantities are unchecked. No measured shift was compared for P.", "limits": "There is no silicon channel, gate metal or fixed charge, and the layer was put at the interface by hand. The potentials have no explicit long-range electrostatics. PET-MAD's energies favour large dipoles more than r²SCAN's do, so it probably exaggerates differences between layers. The slab's free faces can set its gap. The melt's height is fixed by an assumed volume for each oxide, which the added thickness mostly repeats.", "note": "This is one small glass. Its step scatters from glass to glass by 0.6 to 1.2 V, depending on the layer, so only the mean of many is a prediction. A state's shares are as the DFT code divides it among the atoms, and another division would give other shares.", "zero_of_the_shifts": "The blank only adds HfO₂ to HfO₂, which should shift nothing, yet its vacuum step lies 0.26 ± 0.05 V from that of the stack with no layer, for an unknown cause. So the zero of these shifts is unsure by about that much, and those from the blank were mostly more negative than the measured ones.", "threshold_shift_of_all_cells_V": {"mean": -0.51, "standard_error": 0.103, "cells": 127, "mean_from_the_stack_with_no_layer": -0.246}, "r2SCAN": {"vacuum_step_hafnia_less_silica_eV": -0.77, "slab_gap_eV": 3.839, "highest_filled_state_shares": {"O": 0.95, "Si": 0.0, "Hf": 0.04, "P": 0.01, "La": 0.0}, "lowest_empty_state_shares": {"O": 0.39, "Si": 0.0, "Hf": 0.61, "P": 0.0, "La": 0.0}, "threshold_shift_V": -0.619, "largest_force_left_eV_per_angstrom": 0.097, "dopants": {"La": {"effective_coordination_number": 5.15, "oxygen_bond_angstrom": 2.383, "share_of_its_oxygens_on_Si": 0.2, "share_of_its_oxygens_on_Hf": 0.4}, "P": {"effective_coordination_number": 3.87, "oxygen_bond_angstrom": 1.54, "share_of_its_oxygens_on_Si": 0.09, "share_of_its_oxygens_on_Hf": 0.7}}, "Si_O_Si_bridges": 45, "oxygens_on_one_Si": 6, "O_O_bonds": 0}, "structure_from_the_learned_potentials": {"cell_angstrom": [10.5, 10.5, 30.0], "elements": "O O O Si O O Si Si O O O O O O Si O O Si Si O O O Si O O Si Si Si Si O O O Si Si O O O O O O O O O Si O Si O O O O O O Si Si Si O Si O Si O Si O O Si O Si Si O O O O O O O Hf O O O Hf O O O Hf O O O O Hf Hf Hf O Hf Hf Hf O Hf Hf O Hf O Hf Hf O O O Hf Hf O O O O O Hf O O O Hf O O O Hf Hf O Hf O Hf Hf O O O O O O O O O Hf O O O O O O O O O P O O O O O La O La P O O O P O O P O O P O O P O", "tags": "00101011101100111000011000001111010101111000110011001100011111110000110021212221121112122211212111211121221221111212221222212111111222112222121211111111111111111111111111", "positions_angstrom": [[1.993, 1.491, 8.825], [4.124, 2.274, 7.428], [4.019, 9.846, 14.815], [9.264, 4.665, 5.904], [8.79, 8.789, 10.061], [5.684, 2.677, 5.396], [5.121, 9.138, 9.166], [2.988, 5.251, 9.766], [8.434, 0.796, 10.335], [8.797, 4.752, 7.458], [5.955, 10.051, 10.217], [1.254, 5.532, 9.323], [2.145, 7.383, 7.888], [10.11, 0.345, 8.58], [5.709, 6.294, 9.259], [9.587, 7.516, 12.401], [3.153, 3.64, 9.762], [0.971, 0.713, 7.817], [4.201, 2.12, 5.822], [4.209, 0.537, 5.46], [8.827, 8.846, 5.913], [0.824, 2.384, 13.463], [8.733, 10.223, 9.192], [0.707, 1.694, 6.535], [6.186, 9.282, 5.893], [2.077, 8.446, 6.655], [9.853, 7.606, 6.223], [4.667, 9.713, 6.281], [6.036, 0.102, 11.762], [4.302, 6.488, 19.084], [6.78, 5.226, 8.76], [5.913, 7.801, 8.627], [0.854, 7.152, 8.853], [10.36, 4.705, 10.064], [7.365, 2.613, 7.527], [4.182, 5.777, 8.824], [4.688, 10.034, 7.869], [3.844, 8.563, 10.044], [9.464, 6.07, 10.293], [0.685, 7.962, 10.223], [6.885, 9.611, 12.703], [10.065, 7.369, 7.849], [2.804, 2.816, 5.249], [7.881, 3.848, 8.445], [4.518, 0.228, 12.322], [7.869, 2.161, 11.002], [1.689, 9.894, 7.26], [1.978, 3.761, 7.526], [9.573, 3.594, 9.291], [5.463, 6.704, 10.894], [3.549, 8.567, 5.98], [7.71, 10.076, 7.916], [3.596, 9.814, 13.246], [10.284, 3.452, 12.656], [2.926, 2.761, 8.395], [8.186, 3.61, 5.23], [1.425, 3.113, 6.141], [3.677, 8.265, 12.641], [9.974, 6.437, 13.675], [8.932, 7.048, 14.751], [4.02, 7.456, 11.243], [8.986, 2.672, 12.115], [6.612, 1.611, 11.872], [9.662, 7.632, 10.783], [9.304, 6.249, 5.487], [7.235, 2.443, 5.905], [7.643, 9.903, 6.306], [7.726, 0.898, 5.614], [7.316, 3.196, 9.935], [2.969, 6.185, 11.097], [0.268, 4.088, 5.57], [0.856, 7.983, 5.672], [8.215, 4.778, 24.717], [1.436, 8.268, 21.088], [1.67, 3.025, 24.341], [1.994, 8.599, 16.256], [8.212, 1.279, 24.713], [0.199, 10.026, 22.956], [9.585, 8.275, 23.242], [6.102, 10.382, 19.178], [6.768, 8.01, 20.73], [0.197, 3.027, 22.954], [5.064, 4.357, 19.127], [9.136, 4.682, 21.157], [9.273, 8.277, 21.113], [2.922, 10.033, 22.758], [1.396, 5.049, 20.63], [1.671, 10.026, 24.343], [1.671, 6.525, 24.337], [6.922, 6.526, 24.345], [3.97, 4.817, 21.068], [3.082, 10.166, 16.52], [4.337, 8.278, 23.239], [2.568, 9.94, 20.722], [2.965, 8.278, 24.709], [7.474, 9.844, 20.715], [7.925, 6.335, 20.729], [9.279, 6.485, 19.114], [6.918, 3.025, 24.342], [7.062, 4.44, 18.003], [10.497, 1.304, 19.431], [0.376, 5.105, 18.74], [0.522, 1.277, 24.769], [3.629, 5.481, 14.93], [2.965, 4.775, 24.708], [9.585, 1.276, 23.242], [2.068, 6.687, 15.732], [5.774, 8.28, 24.77], [5.447, 3.025, 22.951], [1.465, 6.898, 19.021], [9.882, 8.516, 17.465], [0.741, 3.114, 19.134], [7.68, 2.857, 20.766], [2.924, 6.528, 22.753], [4.652, 4.557, 17.061], [5.45, 6.528, 22.955], [4.332, 1.275, 23.242], [0.524, 4.779, 24.767], [5.776, 2.388, 19.246], [8.173, 10.026, 22.758], [6.92, 10.026, 24.342], [9.583, 4.776, 23.242], [8.215, 8.276, 24.715], [2.323, 3.282, 20.653], [0.524, 8.273, 24.768], [2.79, 6.667, 20.66], [0.061, 8.251, 19.554], [6.619, 4.717, 20.53], [4.15, 0.858, 20.451], [1.598, 1.334, 20.838], [10.046, 0.62, 17.389], [8.172, 6.526, 22.759], [0.2, 6.526, 22.948], [5.773, 4.776, 24.766], [6.802, 1.195, 21.295], [1.138, 10.001, 19.203], [4.336, 4.776, 23.237], [5.771, 1.276, 24.768], [2.918, 3.022, 22.754], [2.964, 1.278, 24.717], [9.363, 1.395, 21.062], [8.169, 3.03, 22.758], [3.928, 8.371, 21.105], [5.451, 10.027, 22.949], [8.013, 9.781, 16.515], [0.991, 6.734, 14.089], [4.775, 5.554, 15.939], [4.178, 6.962, 16.638], [2.106, 0.106, 13.124], [1.142, 5.521, 16.922], [9.823, 4.807, 13.462], [3.385, 3.369, 19.064], [8.435, 9.409, 14.192], [9.37, 4.383, 17.371], [8.095, 6.471, 16.874], [4.736, 7.561, 18.041], [1.857, 1.029, 15.417], [8.82, 9.949, 19.087], [4.151, 0.885, 17.913], [1.137, 0.93, 14.068], [7.851, 2.54, 16.43], [0.592, 4.096, 11.383], [8.16, 3.391, 17.584], [8.566, 2.581, 18.9], [10.326, 0.193, 14.093], [9.157, 9.89, 17.508], [6.229, 7.548, 17.919], [6.156, 5.864, 15.461], [5.061, 0.989, 19.174], [3.96, 8.848, 18.132]]}, "structure_after_r2SCAN": {"cell_angstrom": [10.5, 10.5, 30.0], "elements": "O O O Si O O Si Si O O O O O O Si O O Si Si O O O Si O O Si Si Si Si O O O Si Si O O O O O O O O O Si O Si O O O O O O Si Si Si O Si O Si O Si O O Si O Si Si O O O O O O O Hf O O O Hf O O O Hf O O O O Hf Hf Hf O Hf Hf Hf O Hf Hf O Hf O Hf Hf O O O Hf Hf O O O O O Hf O O O Hf O O O Hf Hf O Hf O Hf Hf O O O O O O O O O Hf O O O O O O O O O P O O O O O La O La P O O O P O O P O O P O O P O", "tags": "00101011101100111000011000001111010101111000110011001100011111110000110021212221121112122211212111211121221221111212221222212111111222112222121211111111111111111111111111", "positions_angstrom": [[1.993, 1.491, 8.825], [4.124, 2.274, 7.428], [3.737, 9.785, 14.699], [9.264, 4.665, 5.904], [8.757, 8.788, 9.987], [5.684, 2.677, 5.396], [5.082, 9.111, 9.146], [2.967, 5.23, 9.73], [8.347, 0.788, 10.296], [8.797, 4.752, 7.458], [5.866, 10.063, 10.179], [1.23, 5.512, 9.283], [2.145, 7.383, 7.888], [10.11, 0.345, 8.58], [5.68, 6.28, 9.235], [9.325, 7.457, 12.274], [3.146, 3.627, 9.764], [0.971, 0.713, 7.817], [4.201, 2.12, 5.822], [4.209, 0.537, 5.46], [8.827, 8.846, 5.913], [0.686, 2.355, 13.362], [8.724, 10.234, 9.174], [0.707, 1.694, 6.535], [6.186, 9.282, 5.893], [2.077, 8.446, 6.655], [9.853, 7.606, 6.223], [4.667, 9.713, 6.281], [5.844, 0.112, 11.717], [3.858, 6.227, 18.786], [6.775, 5.239, 8.736], [5.887, 7.787, 8.604], [0.854, 7.152, 8.853], [10.326, 4.681, 10.001], [7.365, 2.613, 7.527], [4.158, 5.747, 8.777], [4.688, 10.034, 7.869], [3.785, 8.526, 9.973], [9.428, 6.044, 10.179], [0.638, 7.93, 10.232], [6.601, 9.558, 12.651], [10.065, 7.369, 7.849], [2.804, 2.816, 5.249], [7.881, 3.848, 8.445], [4.309, 0.258, 12.215], [7.748, 2.133, 10.966], [1.689, 9.894, 7.26], [1.978, 3.761, 7.526], [9.533, 3.552, 9.255], [5.406, 6.692, 10.86], [3.549, 8.567, 5.98], [7.71, 10.076, 7.916], [3.396, 9.808, 13.121], [10.152, 3.411, 12.574], [2.926, 2.761, 8.395], [8.186, 3.61, 5.23], [1.425, 3.113, 6.141], [3.551, 8.26, 12.542], [9.7, 6.363, 13.517], [8.626, 6.927, 14.572], [3.956, 7.439, 11.189], [8.874, 2.616, 12.048], [6.476, 1.594, 11.815], [9.578, 7.602, 10.691], [9.304, 6.249, 5.487], [7.235, 2.443, 5.905], [7.643, 9.903, 6.306], [7.726, 0.898, 5.614], [7.255, 3.212, 9.915], [2.919, 6.161, 11.047], [0.268, 4.088, 5.57], [0.856, 7.983, 5.672], [7.714, 4.498, 24.402], [0.954, 7.999, 20.767], [1.17, 2.745, 24.026], [1.604, 8.43, 16.017], [7.712, 0.999, 24.398], [-0.302, 9.746, 22.641], [9.084, 7.995, 22.927], [5.675, 10.139, 18.895], [6.288, 7.75, 20.45], [-0.304, 2.747, 22.639], [4.581, 4.101, 18.82], [8.634, 4.404, 20.832], [8.794, 8.017, 20.791], [2.421, 9.753, 22.443], [0.893, 4.788, 20.31], [1.17, 9.746, 24.028], [1.17, 6.245, 24.022], [6.421, 6.246, 24.03], [3.464, 4.545, 20.752], [2.684, 9.991, 16.336], [3.836, 7.998, 22.924], [2.1, 9.662, 20.408], [2.464, 7.998, 24.394], [7.021, 9.571, 20.428], [7.434, 6.064, 20.417], [8.822, 6.219, 18.801], [6.417, 2.745, 24.027], [6.589, 4.162, 17.717], [10.025, 1.036, 19.126], [-0.105, 4.833, 18.411], [0.022, 0.997, 24.454], [3.187, 5.289, 14.64], [2.465, 4.495, 24.392], [9.084, 0.996, 22.927], [1.681, 6.517, 15.538], [5.273, 8.0, 24.454], [4.946, 2.745, 22.636], [1.018, 6.629, 18.692], [9.418, 8.27, 17.159], [0.265, 2.847, 18.82], [7.179, 2.583, 20.455], [2.423, 6.248, 22.438], [4.182, 4.344, 16.758], [4.949, 6.248, 22.64], [3.832, 0.995, 22.927], [0.023, 4.499, 24.452], [5.33, 2.145, 19.021], [7.672, 9.746, 22.443], [6.42, 9.746, 24.026], [9.082, 4.496, 22.927], [7.715, 7.996, 24.4], [1.83, 3.021, 20.335], [0.024, 7.993, 24.453], [2.307, 6.387, 20.347], [-0.4, 7.978, 19.24], [6.121, 4.474, 20.229], [3.713, 0.583, 20.216], [1.121, 1.061, 20.516], [9.592, 0.358, 17.067], [7.671, 6.246, 22.444], [-0.301, 6.246, 22.632], [5.272, 4.496, 24.451], [6.335, 0.918, 21.024], [0.697, 9.729, 18.873], [3.835, 4.496, 22.922], [5.27, 0.996, 24.453], [2.418, 2.742, 22.439], [2.463, 0.998, 24.402], [8.879, 1.116, 20.747], [7.668, 2.75, 22.442], [3.439, 8.087, 20.792], [4.951, 9.747, 22.634], [7.525, 9.546, 16.284], [0.721, 6.704, 13.847], [4.339, 5.336, 15.636], [3.783, 6.762, 16.354], [1.902, 0.071, 12.951], [0.594, 5.338, 16.575], [9.589, 4.739, 13.346], [2.915, 3.095, 18.753], [8.222, 9.322, 14.044], [8.887, 4.093, 17.063], [7.651, 6.193, 16.558], [4.325, 7.319, 17.782], [1.512, 0.875, 15.272], [8.388, 9.708, 18.802], [3.72, 0.669, 17.707], [0.894, 0.859, 13.877], [7.342, 2.268, 16.131], [0.505, 4.081, 11.34], [7.673, 3.108, 17.284], [8.089, 2.291, 18.589], [10.065, 0.17, 13.756], [8.697, 9.642, 17.239], [5.818, 7.282, 17.663], [5.722, 5.611, 15.149], [4.634, 0.74, 18.953], [3.556, 8.604, 17.906]]}, "run_times": ["melt and quench of 2 cells with the learned potential PET-MAD, 64 runs (170 atoms): 2,454 to 5,757 s each on 4 vCPUs (AMD EPYC, Intel Xeon).", "r²SCAN relaxation, 128 runs (170 atoms): 108 to 1,222 s each on 16 vCPUs (AMD EPYC, Intel Xeon).", "HSE06 single point, 4 runs (170 atoms): 408 to 921 s each on 16 vCPUs (AMD EPYC, Intel Xeon)."]}